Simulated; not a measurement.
{"formula": "Pb3Sb2Te2S4", "space_group": "R-3m", "property": "spin–orbit splittings at the band edges", "method": {"name": "r²SCAN with spin–orbit coupling", "program": "dft", "known_error": "In our tests on 11 semiconductors with no atom heavier than tellurium, r²SCAN's split-off energies were typically 5% under the measured ones (in Carrier and Wei, arXiv:cond-mat/0403409), while its gaps are usually too narrow, and its spin splittings have had only one test against measurement (Sakano et al., arXiv:1205.3005)."}, "notes": ["The bands, and so the gap, were made self-consistent with spin–orbit coupling, with no atom moved.", "The crystal has an inversion, which with time reversal keeps every level twofold, so no band's spins are split.", "Coordinates of k are in the reciprocal axes of the conventional cell.", "The remaining notes are on the crystal's structure and ground state.", "The ground state's two gaps alone don't show whether spin–orbit coupling has inverted the bands.", "Without spin–orbit coupling, the gap in r²SCAN+rVV10 of a compound of Pb, Bi or Po can be far wider than the real one, as it is in PbTe and Bi₂Te₃.", "With spin–orbit coupling a gap in r²SCAN+rVV10 is usually too narrow, unless the bands are inverted, so it needn't be nearer the real one than the gap without."], "caution": "Some of these results are doubtful; see the notes after them.", "structure": {"cell": {"a": 4.18, "c": 60.897}, "sites": [["Pb", "3a", 0, 0, 0], ["Pb", "6c", 0, 0, 0.2766], ["Sb", "6c", 0, 0, 0.4456], ["Te", "6c", 0, 0, 0.1927], ["S", "6c", 0, 0, 0.0848], ["S", "6c", 0, 0, 0.3617]], "relaxed_in": "r²SCAN+rVV10", "starting_structure": "a calculated one, made by putting other elements into a structure from the Materials Project or the Crystallography Open Database and relaxing it with the learned potential PET-OMat"}, "values": {"r²SCAN_gap_without_the_coupling_eV": 0.45, "r²SCAN_gap_with_the_coupling_eV": 0.09, "valence_top_at": "zone-boundary point k = (0, 0, 1.5)", "conduction_bottom_at": "zone-boundary point k = (0, 0, 1.5)", "valence_spin_splitting_meV": 0, "valence_spin_splitting_coefficient_α_eV_Å": 0, "conduction_spin_splitting_meV": 0, "conduction_spin_splitting_coefficient_α_eV_Å": 0}, "ground_state": {"method": "r²SCAN+rVV10", "program": "dft", "energy_above_hull_meV_per_atom": 9, "magnetic_order": "none"}, "notes_on_the_results": {"notes": ["In so narrow a gap the coupling may have inverted the bands, which this calculation doesn't check.", "Without the coupling, neither edge is a threefold level that lies clear of the other bands, so no split-off energy is given."]}, "run_times": {"this_property": ["r²SCAN single point, 2 runs (11 atoms): 10 s (49 k-points) and 12 s (169 k-points) on 4 vCPUs (Intel Xeon).", "r²SCAN single point with band energies, 2 runs (11 atoms, 49 k-points): 8 s (bands at 3 k-points) and 21 s (bands at 29 k-points) on 4 vCPUs (Intel Xeon).", "r²SCAN+SOC single point with band energies (11 atoms, 49 k-points, with a search for the band edges over many further k-points): 18 s on 16 vCPUs (Intel Xeon).", "Together these used 8.2 vCPU-minutes."]}}